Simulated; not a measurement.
{"formula": "Na6O(PO4)Br", "space_group": "F-43m", "property": "refractive index and optical absorption", "method": {"name": "r²SCAN by independent particles, moved to HSE06's gap, without excitons, local fields, phonons or spin–orbit coupling", "program": "dft", "known_error": "In our tests on 54 crystals with direct gaps over 1.2 eV, it missed the refractive index measured below the gap by 3% on average, while Abbe numbers were about a quarter too high, and absorption near the edge was often only half the measured."}, "notes": ["The onsets share the error of HSE06's gap. In our tests on 150 semiconductors to which it gave 1 to 4 eV, HSE06 missed the measured gap by 0.3 eV on average, and was up to about 1 eV too narrow in ionic ones.", "The remaining notes are on the crystal's structure and ground state.", "The gap in r²SCAN is typically 20 to 30% too narrow, by our tests."], "values": {"refractive_index_at_long_wavelengths": 1.55, "electronic_permittivity": 2.41, "refractive_index_at_589_nm": 1.58, "abbe_number": 35, "onset_of_direct_absorption_at_1_per_μm_eV": 4.05, "onset_above_band_gap_eV": 0.08, "onset_of_direct_absorption_at_10_per_μm_eV": 6.36, "direct_absorption_at_589_nm_per_μm": 0, "efficiency_of_an_ideal_solar_cell_0.5_μm_thick_by_direct_absorption_percent": 0.0}, "structure": {"cell": {"a": 9.378}, "sites": [["Na", "24f", 0.2359, 0, 0], ["P", "4c", 0.25, 0.25, 0.25], ["O", "4a", 0, 0, 0], ["O", "16e", 0.3456, 0.3456, 0.3456], ["Br", "4d", 0.75, 0.75, 0.75]], "relaxed_in": "r²SCAN", "starting_structure": "a calculated one, made by putting other elements into a structure from the Materials Project or the Crystallography Open Database and relaxing it with the learned potential PET-OMat"}, "ground_state": {"method": "r²SCAN", "program": "dft", "energy_above_hull_meV_per_atom": 18, "magnetic_order": "none"}, "notes_on_the_results": {"notes": ["Every transition is moved up by 0.96 eV, which makes the least direct gap 4.03 eV, as in HSE06. The band gap in HSE06 is 3.97 eV, and without phonons nothing is absorbed between the two.", "The transition across r²SCAN's least direct gap, at Γ, is allowed: its Kane energy 2|p|²/m is 1.43 eV, as a mean over polarisations. That is summed over the 3 transitions within about 0.03 eV of the lowest.", "Up to 11 eV, the mean ε₂, smoothed by 0.1 eV, has 5 peaks, of which the lowest in energy and the most prominent are 0.31 at 4.9 eV, 1.7 at 6.5 eV, 1.7 at 7.6 eV and 2.6 at 8.9 eV."]}, "run_times": {"this_property": ["HSE06 single point with band energies (13 atoms, 3×3×3 k-mesh, bands at 3 k-points): 10 s on 16 vCPUs (AMD EPYC).", "r²SCAN single point with independent-particle optics (13 atoms, 5×5×5 k-mesh, 91 bands, k·p interpolation between the k-points): 22 s on 4 vCPUs (AMD EPYC).", "r²SCAN single point with independent-particle optics (13 atoms, 5×5×5 k-mesh, 1 k-point for the optics, 22 empty bands): 9 s on 4 vCPUs (AMD EPYC).", "Together these used 4.7 vCPU-minutes."]}}